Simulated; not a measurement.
{"subject": "Segregation of Cl in place of Ti to the (101) twin boundary of TiSi2 (C54)", "series": ["Guests in place of Ti at the (101) twin boundary of TiSi2 (C54), in which the guest changes", "Cl in place of Ti at the grain boundaries of TiSi2 (C54), in which the boundary changes"], "method": "Plane-wave PAW r²SCAN, at a cutoff of 360 eV, with no spin–orbit coupling, zero-point energy or entropy. The periodic cell has 168 sites and one guest for every 0.80 nm² of the boundary, 9.6 Å from its images. Its size is fixed, and its second boundary, whose atoms are held, is 14.5 Å away. The learned potential PET-MAD proposed forms at the boundary from 24 starts. r²SCAN relaxed 6 of those forms, mostly the likeliest to be lowest. The perfect crystal, in a cell of 96 sites, was searched likewise. Throughout, the perfect crystal included, the guest replaces one Ti atom. It may prefer another sort of site, which isn't compared here. A guest beside a vacancy wasn't tried, and a large one may lie lower there. Relaxations ran to 0.015 eV/Å, looser than the program's default, on 6 k-points with a Gaussian smearing of 0.25 eV. Each energy is a single point on 24 k-points, at a smearing of 0.15 eV, with a search for lower electronic states, extrapolated to no smearing. In those the program solves a few k-points and interpolates to the rest, which isn't its default, and the search's trials take a coarser mesh. The other cells' meshes are about as dense. The other methods are such single points on r²SCAN's lowest structures, scaled to their own volume of TiSi2: PBEsol (390 eV, lengths × 0.996) and RPBE (390 eV, lengths × 1.0114). Neighbours are an element's atoms up to 1.25 times as far as its nearest. A segregation energy is a form's energy less that of the guest's lowest form in the perfect crystal, so a negative one means that the boundary binds it. Whether the guest would dissolve or precipitate isn't tested.", "known_errors": "In our tests on 6 cases in conducting compounds, twice the area moved the lowest segregation energy by 0.03 eV on average (3% of the mean size, and at most 0.05 eV), and the change in the work of separation by 0.02 eV on average (2% of the mean size, and at most 0.03 eV). Harder searches on other potentials found a form over 0.05 eV lower, in the bulk or at the boundary, in 1 of 20 random cases, and on the faces in 1 of 20. The wider cells were of NiAl, RuAl and TiN, the searches were in those, ZrN and TaN, and neither had a silicide or an antisite.", "lab_check": "Too few measurements could be compared to pass or fail our segregation energies in conducting compounds. Against the only one, a loosely measured free energy in NiAl, r²SCAN bound the guest too strongly, by 438% of the measured size.", "clean_boundary": {"method": "r²SCAN", "crystal": "C54", "disorientation_deg": 58.59, "energy_J_m2": 0.306, "excess_volume_A": -0.12, "work_of_separation_J_m2": 3.55, "roomiest_hole_radius_A": 1.76, "roomiest_hole_radius_in_the_bulk_A": 1.74, "repeat_in_coincidence_cells": 1, "found_by": "A search of 928 trials on interatomic potentials, ranked by the learned PET-MAD, varied the grains' slide, the boundary's number of atoms and its repeat, at the crystal's composition. r²SCAN relaxed the lowest candidates, and this is the lowest of those that ended soundly, or the simplest that ties with it."}, "in_the_perfect_crystal": [{"form": "in place of Ti", "r²SCAN": {"site_without_the_guest": {"neighbours": "10 Si at a mean 2.67 Å and 4 Ti at a mean 3.19 Å", "Voronoi_volume_A3": 14.0}, "guest_off_that_site_A": 1.08, "guest_to_neighbours_A": {"Si": [2.23, 2.23], "Ti": [2.61, 2.61]}, "guest_Voronoi_volume_A3": 16.1, "largest_move_of_the_host_A": 0.53, "guest_Bader_charge_e": -0.97}}], "at_the_boundary": [{"form": "in place of Ti, 3.0 Å from the plane (the roomiest site)", "such_places_per_nm2": 9.95, "r²SCAN": {"site_without_the_guest": {"neighbours": "10 Si at a mean 2.67 Å and 4 Ti at a mean 3.19 Å", "Voronoi_volume_A3": 14.1}, "guest_off_that_site_A": 1.07, "guest_to_neighbours_A": {"Si": [2.3, 2.38, 2.58, 2.63, 2.84, 2.85], "Ti": [2.51]}, "guest_Voronoi_volume_A3": 15.6, "largest_move_of_the_host_A": 0.53, "guest_Bader_charge_e": -0.91, "segregation_energy_eV": -0.29}}, {"form": "in place of Ti, on the plane (the tightest site)", "such_places_per_nm2": 4.98, "r²SCAN": {"site_without_the_guest": {"neighbours": "10 Si at a mean 2.63 Å and 4 Ti at a mean 3.15 Å", "Voronoi_volume_A3": 13.5}, "guest_off_that_site_A": 1.02, "guest_to_neighbours_A": {"Si": [2.14], "Ti": [2.44]}, "guest_Voronoi_volume_A3": 16.0, "largest_move_of_the_host_A": 0.61, "guest_Bader_charge_e": -0.89, "segregation_energy_eV": 0.25}}], "lowest_form": {"segregation_energy_eV": {"r²SCAN": -0.29, "PBEsol": -0.34, "RPBE": -0.34}, "agreement": "The methods agree on the sign. In r²SCAN, PBEsol and RPBE the boundary binds the guest. They span 0.05 eV, or 15% of the largest."}, "cohesion": {"method": "The cell is parted at the weakest cut that was found for the clean boundary (others may be as weak) by 13 Å of vacuum, with a dipole correction, and relaxed. The change in the work of separation is the guest's energy on the faces less that in its lowest form at the boundary (Rice and Wang's measure), so a positive one strengthens it and a negative one embrittles it. This is ideal brittle parting, with no plasticity, and it matters only as far as the guest gathers there. r²SCAN relaxed 3 of the potential's forms on the faces.", "lab_check": "Too few measurements could be compared to pass or fail our changes to cohesion in conducting compounds. r²SCAN had the right sign for 0 of 2 guests that mechanical tests find to strengthen NiAl's boundaries, or for 2 of 2 with the guest left where the cut finds it. No other compound was checked.", "doubts": ["Some of these results are doubtful; see the notes after them."], "with_the_guest_in_its_lowest_form_on_or_just_under_either_face": {"form": "2.1 Å beyond the outermost plane of a face that ends in Si and Ti, with one Ti site left empty 4.1 Å away", "r²SCAN": {"site_without_the_guest": {"neighbours": "7 Si at a mean 2.59 Å and 3 Ti at a mean 3.14 Å"}, "guest_off_that_site_A": 4.08, "guest_to_neighbours_A": {"Ti": [2.35, 2.61], "Si": [3.23, 3.24]}, "largest_move_of_the_host_A": 1.57, "guest_Bader_charge_e": -0.69, "change_in_work_function_eV": 0.35, "segregation_energy_eV": -5.63}, "change_in_work_of_separation_eV_per_guest": {"r²SCAN": -5.33, "PBEsol": -4.85, "RPBE": -5.15}, "at_this_coverage": {"r²SCAN": {"J_m2": -1.06, "percent_of_the_clean_work": -29.9}}, "agreement": "The methods agree on the sign. In r²SCAN, PBEsol and RPBE it lowers the work of this parting, which may not be the easiest. They span 0.48 eV, or 9% of the largest."}, "with_the_guest_left_where_that_cut_finds_it": "the same form", "notes_on_the_results": {"doubts": ["A form on the faces that relaxed about 0.3 eV lower isn't counted, since in it the guest and another defect lie apart.", "The host's moves on the faces count from a stored cell, which moves by up to 0.6 Å with no guest.", "In r²SCAN, on the faces, the cell without the guest is magnetic, which may be an artefact."]}}, "structure": {"about": "The lowest form at the boundary, relaxed in r²SCAN, in Å, from the guest outwards. The boundary is normal to z.", "cell": [[8.228, 4.885, 0.0], [-8.228, 4.885, 0.0], [0.0, 0.0, 28.94]], "atoms": "Cl 0.00 0.00 0.00; Si 1.29 1.04 -1.60; Si -1.28 -1.63 -1.17; Ti 1.72 -1.45 -1.12; Si -1.91 1.20 -1.26; Si 0.40 2.32 1.17; Si 0.33 -2.63 1.01; Si 2.66 -0.22 1.01; Si -0.93 1.18 2.89; Si -3.17 -0.17 0.99; Si 0.32 -0.32 -3.31; Si 1.14 -1.31 2.99; Ti -2.40 2.29 1.05; Si -1.68 -1.15 2.92; Ti -2.39 -2.64 0.98; Ti 1.79 1.13 3.03; Si -0.98 3.40 -1.08; Si 2.97 2.24 0.92; Ti -0.34 2.15 -3.22; Ti 1.71 3.42 -1.14; Ti -2.39 -0.29 -3.18; Ti 3.80 0.97 -1.13; Si 3.00 -2.65 0.97; Si 0.95 -3.91 -1.11; Si -3.76 -1.44 -1.12; Ti -0.34 -2.75 -3.20; Si 3.08 -0.29 -3.24; Si 2.55 2.23 -3.31; Ti -4.52 0.98 -1.12; Si -0.95 -3.58 2.99; Si 1.13 3.59 3.07; Si 2.42 -2.72 -3.22; Si 4.50 -1.49 -1.12; Ti -0.32 -0.16 4.95; Si -3.82 1.08 3.01; Si -3.18 2.15 -3.26; Ti 3.82 -1.36 3.01; Si -1.70 3.75 3.02; Ti 1.75 -3.76 3.02; Si 5.14 -0.18 0.98; Si -3.09 -2.75 -3.21; Si 4.44 1.10 3.00; Si -1.06 0.88 -5.31; Ti -4.46 -1.36 2.99; Si 0.41 2.28 5.04; Si 0.39 4.59 -3.22; Si 1.02 -1.58 -5.32; Si 2.49 -0.18 5.07; Ti 1.73 0.87 -5.32; Si 0.44 -2.59 5.05; Si -1.66 -1.56 -5.29; Si -5.79 -0.19 0.95; Si -3.09 -0.18 5.02; Ti -2.35 2.27 4.96; Ti -2.35 -2.61 4.98; Si -5.18 -0.26 -3.23; Si 1.00 3.31 -5.31; Si 3.08 2.27 5.08; Si -1.66 3.32 -5.30; Si 3.07 -2.62 5.08; Si -3.72 0.87 -5.31; Ti 5.83 -0.32 -3.21; Ti 3.78 -1.58 -5.32; Si -1.06 -4.01 -5.29; Si 6.58 0.88 -1.11; Si 4.52 0.87 -5.31; Ti -4.43 -1.57 -5.31; Si 5.14 -0.17 5.04; Si 1.04 0.99 7.13; Si -1.03 -1.42 7.09; Si -1.63 1.01 7.08; Ti -0.32 -0.40 -7.36; Ti 1.76 -1.45 7.13; Si 0.40 2.05 -7.37; Si -5.73 -0.17 5.08; Si 2.47 -0.42 -7.40; Si 0.39 -2.84 -7.37; Ti 7.88 -0.18 1.02; Si -1.03 3.45 7.09; Ti -2.38 2.04 -7.36; Si -3.10 -0.40 -7.37; Ti 1.75 3.43 7.13; Ti 3.81 0.98 7.13; Si -3.69 -1.46 7.12; Si 1.03 -3.89 7.13; Si -1.63 -3.87 7.09; Ti -2.38 -2.84 -7.36; Si 3.06 2.02 -7.39; Ti -4.41 0.99 7.13; Ti -6.51 0.87 -5.31; Si 3.06 -2.86 -7.40; Si 4.54 -1.46 7.12; Ti -0.32 4.49 -7.36; Si 5.12 -0.40 -7.37; Si 0.41 -0.28 9.19; Ti 7.92 -0.15 5.00; Si -5.76 -0.42 -7.39; Ti -0.31 2.16 9.17; Ti -2.36 -0.28 9.17; Si 1.00 0.76 -9.45; Ti -0.31 -2.72 9.17; Si -1.64 0.77 -9.42; Si -1.05 -1.67 -9.42; Si 3.08 -0.30 9.20; Si 2.47 2.15 9.20; Ti 1.75 -1.68 -9.51; Si 2.47 -2.74 9.20; Si -3.08 2.16 9.19; Si -1.05 3.21 -9.42; Si -3.08 -2.72 9.19; Ti 1.75 3.20 -9.51; Ti 3.79 0.76 -9.51; Si 0.41 4.61 9.19; Si -3.70 -1.69 -9.45; Si 1.00 -4.13 -9.45; Ti -4.44 0.76 -9.51; Si -5.14 -0.30 9.20; Si 4.53 -1.68 -9.45; Ti 5.86 -0.28 9.17; Si -1.03 0.89 11.25; Si 1.03 -1.57 11.26; Ti 1.75 0.88 11.28; Si -1.64 -1.55 11.25; Si 0.30 -0.51 -11.49; Si 6.58 0.77 -9.42; Ti -0.34 1.93 -11.49; Ti -2.36 -0.51 -11.49; Si 1.03 3.32 11.26; Si -1.64 3.34 11.25; Si 2.37 1.73 -11.49; Ti -0.34 -2.95 -11.49; Si -3.71 0.88 11.26; Si 3.17 -0.71 -11.49; Si -1.03 -3.99 11.25; Ti 3.81 -1.57 11.29; Si -2.99 1.94 -11.49; Si 2.37 -3.16 -11.49; Si 4.52 0.88 11.26; Ti -4.42 -1.57 11.28; Si -2.99 -2.95 -11.49; Si 0.30 4.38 -11.49; Si -5.06 -0.71 -11.49; Ti 5.87 -0.51 -11.49; Ti -6.48 0.87 11.28; Ti -0.32 -0.39 13.33; Si 0.41 2.05 13.33; Si 1.00 0.76 -13.52; Si 2.48 -0.42 13.36; Si 0.41 -2.83 13.33; Si -1.64 0.77 -13.55; Ti 1.75 -1.68 -13.47; Si -3.09 -0.39 13.33; Ti -2.37 2.05 13.33; Si -1.05 -1.67 -13.55; Ti -2.37 -2.83 13.33; Si 3.07 2.03 13.36; Ti 1.75 3.20 -13.47; Si -1.05 3.22 -13.55; Si 3.07 -2.86 13.36; Ti 3.79 0.76 -13.47; Ti -0.32 4.49 13.33; Si -3.69 -1.68 -13.52; Si 1.00 -4.12 -13.52; Ti -4.44 0.76 -13.47; Si 5.13 -0.39 13.33; Si 4.53 -1.68 -13.52; Si -5.75 -0.42 13.36; Si 6.58 0.77 -13.55"}, "run_times": ["relaxations with the learned potential PET-MAD, which propose the guest's sites, 3 runs (96 to 168 atoms): 111 to 397 s each on 16 vCPUs (AMD EPYC, Intel Xeon).", "r²SCAN relaxation, 24 runs (96 to 168 atoms): 70 to 944 s each on 8 vCPUs (AMD EPYC, Intel Xeon).", "r²SCAN single point, with a search for lower electronic states, in the DFT code, 2 runs (96 atoms): 278 to 284 s each on 8 vCPUs (AMD EPYC).", "PBEsol stresses of the perfect crystal, for its lattice, in the DFT code (6 atoms): 76 s on 16 vCPUs (AMD EPYC).", "PBEsol single point, with a search for lower electronic states, in the DFT code, 2 runs (96 atoms): 174 to 201 s each on 8 vCPUs (AMD EPYC).", "RPBE stresses of the perfect crystal, for its lattice, in the DFT code (6 atoms): 59 s on 16 vCPUs (AMD EPYC).", "RPBE single point, with a search for lower electronic states, in the DFT code, 2 runs (96 atoms): 169 to 203 s each on 8 vCPUs (AMD EPYC).", "r²SCAN single point, with a search for lower electronic states, in the DFT code, 5 runs (168 atoms): 29 to 74 s each on one H200.", "PBEsol single point, with a search for lower electronic states, in the DFT code, 4 runs (168 atoms): 19 to 29 s each on one H200.", "RPBE single point, with a search for lower electronic states, in the DFT code, 4 runs (168 atoms): 17 to 27 s each on one H200.", "r²SCAN relaxation, in which at least one calculation stopped for want of memory, 7 runs: 187 to 822 s each on 8 vCPUs (AMD EPYC, Intel Xeon).", "r²SCAN relaxation (168 atoms): 1,142 s on 16 vCPUs (AMD EPYC).", "r²SCAN relaxation, 6 runs (168 atoms): 25 to 66 s each on one H200."]}